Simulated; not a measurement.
{"film": "amorphous In–Ga oxide (In:Ga = 1:1)", "defect": "an oxygen vacancy", "method": "Plane-wave PAW DFT in VASP 6.6.1, with the potentials In_d, Ga_d_GW, Zn, O and H, at 450 eV, in a periodic amorphous cell of about 72 metal atoms, made self-consistent at the one k-point (¼, ¼, ¼). Each run begins with a rough one in PBEsol, which in a charged cell gives a BRMIX warning, as it starts from neutral atoms. Every run is a single point at a structure that r²SCAN relaxed in our DFT code, in a cell that a learned potential had quenched. A defect's structure is a minimum from a search about one site. It needn't be the lowest there, nor its charge the stable one. The cell has one defect for about 100 O, and a uniform background cancels any charge. Its O are matched to the perfect film's by the least movement, which also names any vacant site, and a distance from the defect is from the nearest of that site and its H. r²SCAN and LAK are meta-GGAs, and HSE06 is a screened hybrid. A shift is a core electron's binding energy, as XPS sees it, less its element's mean in the perfect cell. An initial-state shift has no hole, and is that of the depth of r²SCAN's 1s level, for the metals too. A shift with the hole comes from the cost in total energy of taking an electron from one atom's O 1s, In 3d, Ga 2p or Zn 2p shell and out of the cell, while the valence electrons relax, without spin, and the atoms and the other core electrons are held. That cost less the 1s level's depth is set against its mean over eight O, or two atoms of that metal, drawn at random from the perfect cell, and the difference is added to the initial-state shift. A defect's cell is aligned with the perfect one on the levels of the half of the atoms that lie furthest from the defect. The atoms described are any hydroxyl's O, the nearest metal to any H on metal and, where electrons are trapped, the nearby metal or pair of metals whose spheres gain most s electrons in r²SCAN. Beside an H, those must also match the metals that hold the electrons in our DFT code. If that leaves no O or no metal, the most changed one is added, which is that within 4 Å whose 1s level the defect moves most, up or down. In, Ga and Zn count as bonded to O within 2.65, 2.35 and 2.5 Å, and to H within 2.45, 2.2 and 2.25, and H to O within 1.3.", "film's_making": "The film is modelled by 8 cubic, periodic and stoichiometric cells of 180 atoms, with no surface and no hydrogen of their own. A learned potential cooled each from a melt, at 10 K/ps from 1,900 to 700 K, at no pressure. r²SCAN relaxed the cells to zero pressure, though a cube keeps a shear stress of about 1 GPa, and aged them: it put a vacancy (neutral, and +2) or a proton at each O, or a hydride beside each metal atom, relaxed, undid that and relaxed again, and kept any form that was over 0.04 eV lower with no O–O or metal–metal bond. A wider search can still find lower ones. A sputtered or ALD film isn't made so, and its structure may differ.", "known_errors": "An initial-state shift can have the wrong sign beside a defect: in our first 450 or so defects, r²SCAN's hole added 0.4 to 1.0 eV at a hydroxyl, and took 0.3 to 1.0 eV from a metal with trapped electrons, 0.2 ± 0.1 from a hydride's metal and 0.1 ± 0.2 from an O beside a vacancy. Beside a charged defect that was alone, with no free carriers, the shifts would be roughly 0.2 eV higher for each positive charge and lower for each negative one, which can be 100% of them, and that isn't added. The few drawn atoms leave the zero of the shifts with a hole unsure by about 0.04 eV, or 8% of a shift of 0.5 eV. In five defects' cells, a cutoff of 600 eV or four k-points moved r²SCAN's shifts by at most 0.01 eV, or 2% of their mean size. Between gases, such shifts were within about 5% of those of PySCF with all electrons, though each metal had only two or three gases. No larger cell was tried, and no second code has repeated a film.", "lab_check": "Against hydroxyls' measured O 1s shifts in eight crystalline hydroxides and oxyhydroxides, r²SCAN's were 14% (0.16 eV) off on average, mostly too small, which passes our bar of 25%. LAK's and HSE06's were 12% off. In amorphous InGaZnO₄, ZnGa₂O₄ and ZnAl₂O₄, seven separations of O 1s from a metal's line, less the same in that metal's own oxide, were 92% (0.23 eV) off in r²SCAN, which misses that bar, though the sources themselves scatter by 0.1 to 0.3 eV. The shifts of metal–metal bonds in GaSe and InSe had the right sign and were 33% too small, but are too few for a test. No shift at a vacancy or a hydride was checked.", "series": "XPS shifts: oxygen vacancies in amorphous In–Ga oxide (In:Ga = 1:1)", "cell": {"name": "cell 5, site 125", "atoms_with_no_defect": "In36 Ga36 O108", "side_Å": 13.21, "film's_density_g/cm³": 6.02}, "charge": "0", "metals_about_the_vacant_site_in_the_perfect_film": "InGa2", "atoms_within_4_Å_of_the_defect_or_described_below,_by_their_numbers_in_this_cell,_xyz_in_Å": "the vacant site: 0.00 0.00 0.00; In 5: 0.34 -0.48 -1.18; Ga 48: -0.71 1.41 0.19; O 153: 1.91 -1.79 -0.92; O 176: -0.81 1.88 1.96; O 177: -2.46 1.27 -0.64; O 165: 0.13 2.87 -0.56; O 98: 1.62 0.83 -2.32; O 132: 1.30 -0.28 2.72; O 168: -1.08 -0.57 -2.80; O 145: -1.70 -0.62 2.58; O 75: -2.10 -2.56 0.39; O 105: 3.18 1.30 0.25; In 29: 2.14 2.47 -1.15; Ga 60: -2.29 0.81 -2.48; O 77: 0.36 -2.73 2.14; Ga 62: -3.05 -1.13 1.32; In 7: 1.04 1.69 3.12; In 3: 3.61 -0.49 -0.77; Ga 53: -0.65 -3.61 0.88; Ga 46: -0.06 -1.33 3.59; Ga 63: -2.25 1.38 3.00", "about_this_form": ["The film doesn't go back once this defect is undone, so its changes include a lasting rearrangement."], "atoms": [{"line": "O 1s of atom 132", "is": "the most changed O within 4 Å", "neighbours_(and_how_many_O_each_metal_has)": "Ga at 1.92 Å (6 O), In at 2.03 Å (4 O), In at 2.20 Å (6 O)", "from_the_defect_Å": 3.03, "in_the_perfect_film": "Ga at 1.83 Å (4 O), In at 2.03 Å (5 O), In at 2.24 Å (6 O)", "moved_from_there_Å": 0.16, "initial-state_shift_in_r²SCAN_eV": -0.39, "of_which_the_change_from_the_perfect_film_eV": -0.41, "shift_with_the_hole_eV": {"r²SCAN": -0.44, "LAK": -0.44, "HSE06": -0.43}}, {"line": "In 3d of atom 5", "is": "a metal with a share of the trapped electrons", "neighbours": "O at 2.06, 2.15 and 2.15 Å; nearest metal Ga at 2.57 Å", "from_the_defect_Å": 1.32, "in_the_perfect_film": "O at 2.08, 2.08, 2.08, 2.16 and 2.18 Å; nearest metal In at 3.30 Å", "moved_from_there_Å": 0.84, "s_electrons_gained_in_r²SCAN": 0.17, "initial-state_shift_in_r²SCAN_eV": 0.38, "of_which_the_change_from_the_perfect_film_eV": 0.6, "shift_with_the_hole_eV": {"r²SCAN": -0.07, "LAK": -0.09, "HSE06": -0.05}}, {"line": "Ga 2p of atom 48", "is": "a metal with a share of the trapped electrons", "neighbours": "O at 1.83, 1.85 and 1.94 Å; nearest metal In at 2.57 Å", "from_the_defect_Å": 1.59, "in_the_perfect_film": "O at 1.79, 1.85, 1.85 and 1.89 Å; nearest metal Ga at 2.92 Å", "moved_from_there_Å": 0.25, "s_electrons_gained_in_r²SCAN": 0.07, "initial-state_shift_in_r²SCAN_eV": 0.18, "of_which_the_change_from_the_perfect_film_eV": 0.04, "shift_with_the_hole_eV": {"r²SCAN": -0.31, "LAK": -0.35, "HSE06": -0.32}}], "other_atoms_within_4_Å": {"columns": "the atom (and its neighbours), its distance from the defect in Å, its initial-state shift in r²SCAN, and the change in that from the perfect film, in eV", "rows": ["O 153 (In2Ga) 2.78 0.05 0.23", "O 176 (InGa2) 2.83 0.16 -0.23", "O 177 (Ga3) 2.84 0.80 -0.18", "O 165 (In2Ga) 2.93 -0.16 -0.26", "O 98 (In3) 2.95 -0.37 0.02", "O 168 (In2Ga) 3.06 0.22 0.35", "O 145 (Ga4) 3.16 0.20 -0.36", "O 75 (Ga3) 3.34 0.42 0.03", "O 105 (In3) 3.44 -0.18 -0.11", "In 29 (6 O, was 5 O) 3.46 -0.12 0.09", "Ga 60 (4 O) 3.47 0.14 0.06", "O 77 (In2Ga2, was InGa2) 3.49 -0.13 -0.15", "Ga 62 (5 O, was 4 O) 3.51 0.48 0.06", "In 7 (4 O, was 5 O) 3.70 0.56 0.05", "In 3 (5 O) 3.73 0.16 0.12", "Ga 53 (4 O) 3.77 -0.16 -0.05", "Ga 46 (6 O, was 4 O) 3.82 -0.04 0.07", "Ga 63 (5 O) 4.00 0.29 -0.14"]}, "initial-state_shifts_in_r²SCAN_of_the_cell's_107_O": {"mean_change_from_the_perfect_film_of_the_11_within_4_Å_eV": -0.1, "greatest_eV": {"here": 0.94, "at_the_same_sites_in_the_perfect_film": 0.98}, "number_over_+0.8_eV": {"here": 2, "at_the_same_sites_in_the_perfect_film": 2}}, "mean_seconds_for_one_hole_on_16_vCPUs,_with_the_last_two_starting_from_r²SCAN's_orbitals": {"the start in PBEsol": 305, "r²SCAN": 529, "LAK": 698, "HSE06": 3269}, "run_times": ["r²SCAN ground state, with core levels and field gradients, in VASP, 2 runs (179 to 180 atoms): 792 to 938 s each on 16 vCPUs (Intel Xeon).", "single points with a core hole in r²SCAN, then LAK, then HSE06, in VASP, 3 runs (179 atoms): 3,048 to 5,929 s each on 16 vCPUs (AMD EPYC, Intel Xeon).", "LAK ground state, with core levels and field gradients, in VASP (179 atoms): 877 s on 16 vCPUs (AMD EPYC).", "HSE06 ground state, with core levels and field gradients, in VASP (179 atoms): 3,826 s on 16 vCPUs (AMD EPYC)."]}